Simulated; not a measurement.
{"formula": "LaAg5Se4", "space_group": "Immm", "property": "orbital make-up of the electronic states", "method": {"name": "r²SCAN, with Löwdin's projections of the states", "program": "our DFT code", "known_error": "In our tests on 61 crystals, our DFT code and VASP agreed within 0.05 eV on a centre and 1 point on a share nine times in ten, but another choice of orbitals often changes a share by 10 to 60% of itself, and typically moves a centre by 0.1 eV, or by 0.3 for an early metal's d and 0.7 for a metal's p."}, "notes": ["Our DFT code projects the states on free atoms' orbitals, made orthogonal by Löwdin's method, and our own script averages over energy, so counts and shares are approximate.", "A shell's centre is the mean energy of the middle 80% of its filled states, over all its element's atoms, and its marks are the means around their 10% and 90% points. Its count includes its share of the bonds, so a formally empty shell has one too.", "Energies are from the Fermi level, and states are counted down to −12 eV, or −17 for La 5d and Se 4p. A shell may have gaps between its marks, so its centre is a mean and needn't be a level. Weight in a distant band can pull a mark far out, and the centre too.", "Densities of states are of both spins, and are converged to about 5%, except beside narrow peaks and in dips. Those at the Fermi level are averaged over about 0.1 eV, so beside a steep edge they take in its tail.", "The rest of the states lies in shells that aren't named, such as most elements' outer s, or in no orbital, as between the atoms. Most metals' empty p shells aren't projected on, so their neighbours' counts and shares take in part of that weight.", "The d shell of La is wide enough to take in part of the neighbours' states, so its weight in the filled states and at the Fermi level can be too high.", "The f shell of La is empty in the free atom, so its count is mixed in from other states, and its weight in the filled states and at the Fermi level depends much on the projection.", "These states are calculated without spin–orbit coupling, which would split Se 4p.", "The remaining notes are on the crystal's structure and ground state.", "r²SCAN puts Cu's and Ag's filled d levels too high, so such a compound's gap is typically 0.6 to 1.1 eV too narrow, and can close."], "values": {"filled_shells": {"Ag 4d": {"electrons_per_atom": 9.9, "centre_eV": -3.99, "lower_mark_eV": -5.1, "upper_mark_eV": -2.5}, "La 5d": {"electrons_per_atom": 1.8, "centre_eV": null, "lower_mark_eV": null, "upper_mark_eV": -1.3}, "La 4f": {"electrons_per_atom": 0.2, "centre_eV": -1.52, "lower_mark_eV": -3.9, "upper_mark_eV": -0.5}, "Se 4p": {"electrons_per_atom": 4.8, "centre_eV": -3.13, "lower_mark_eV": -5.4, "upper_mark_eV": -0.9}}, "states_at_the_fermi_level_per_eV_per_atom": 0.003, "mean_states_per_eV_per_atom_in_ranges_from_the_fermi_level": {"−1.5 to 0 eV": 0.46, "−0.3 to 0 eV": 0.068, "0 to 0.3 eV": 0.002, "0 to 1.5 eV": 0.028}, "shares_at_the_fermi_level_percent": {"Se 4p": 63, "Ag 4d": 26, "La 4f": 2, "La 5d": 1, "the rest": 8}, "states_at_the_fermi_level_per_eV_per_atom_of_its_element": {"Ag 4d": 0.002, "La 5d": 0.0, "La 4f": 0.0, "Se 4p": 0.005}}, "structure": {"cell": {"a": 4.337, "b": 7.828, "c": 14.386}, "sites": [["Ag", "2a", 0, 0, 0], ["Ag", "8l", 0, 0.2132, 0.3174], ["La", "2d", 0.5, 0, 0.5], ["Se", "4h", 0, 0.271, 0.5], ["Se", "4j", 0.5, 0, 0.2866]], "relaxed_in": "r²SCAN", "starting_structure": "a calculated one from the Alexandria database"}, "ground_state": {"method": "r²SCAN", "program": "our DFT code", "energy_above_hull_meV_per_atom": 52, "magnetic_order": "none"}, "notes_on_the_results": {"notes": ["Part of La 5d lies far down, among the s bands, which pull its lower mark down to −11.1 eV, and can pull its centre too, which comes out at −3.75 eV, so neither is given as a value.", "Within 1.5 eV of the Fermi level the density of states, per eV and atom and averaged over about 0.1 eV, is highest (0.75) at the lower end of that range. Within 1.5 eV of the Fermi level it is lowest (0.001) at +0.10 eV."]}, "run_times": {"this_property": ["Our DFT code, r²SCAN single point with density of states (10 atoms, 9×9×9 k-mesh, 16×16×16 k-mesh for the density of states): 69 s on 16 vCPUs (AMD EPYC)."]}}